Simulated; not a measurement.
{"formula": "SrGaGe", "space_group": "Imm2", "property": "orbital make-up of the electronic states", "method": {"name": "r²SCAN, with Löwdin's projections of the states", "program": "our DFT code", "known_error": "In our tests on 61 crystals, our DFT code and VASP agreed within 0.05 eV on a centre and 1 point on a share nine times in ten, but another choice of orbitals often changes a share by 10 to 60% of itself, and typically moves a centre by 0.1 eV, or by 0.3 for an early metal's d and 0.7 for a metal's p."}, "notes": ["Our DFT code projects the states on free atoms' orbitals, made orthogonal by Löwdin's method, and our own script averages over energy, so counts and shares are approximate.", "A shell's centre is the mean energy of the middle 80% of its filled states, over all its element's atoms, and its marks are the means around their 10% and 90% points. Its count includes its share of the bonds, so a formally empty shell has one too.", "Energies are from the Fermi level, and states are counted down to −17 eV. A shell may have gaps between its marks, so its centre is a mean and needn't be a level. Weight in a distant band can pull a mark far out, and the centre too.", "Densities of states are of both spins, and are converged to about 5%, except beside narrow peaks and in dips. Those at the Fermi level are averaged over about 0.1 eV, so beside a steep edge they take in its tail.", "The rest of the states lies in shells that aren't named, such as most elements' outer s, or in no orbital, as between the atoms. Most metals' empty p shells aren't projected on, so their neighbours' counts and shares take in part of that weight.", "The empty d shell of Sr is projected on for the shares, and not for the counts.", "The d shell of Sr is wide enough to take in part of the neighbours' states, so its weight at the Fermi level can be too high."], "caution": "The crystal's structure or ground state is in some doubt; see the notes after the results.", "structure": {"cell": {"a": 4.272, "b": 9.443, "c": 7.393}, "sites": [["Sr", "2a", 0, 0, 0], ["Sr", "2b", 0, 0.5, 0.0077], ["Ga", "4d", 0, 0.2263, 0.3355], ["Ge", "4d", 0, 0.2431, 0.6699]], "relaxed_in": "r²SCAN", "starting_structure": "a calculated one from the Alexandria database"}, "values": {"filled_shells": {"Ga 4s": {"electrons_per_atom": 1.2, "centre_eV": -7.38, "lower_mark_eV": -10.6, "upper_mark_eV": -3.5}, "Ga 4p": {"electrons_per_atom": 2.5, "centre_eV": -3.37, "lower_mark_eV": -9.2, "upper_mark_eV": -0.8}, "Ge 4s": {"electrons_per_atom": 1.3, "centre_eV": -9.32, "lower_mark_eV": -10.8, "upper_mark_eV": -4.9}, "Ge 4p": {"electrons_per_atom": 3.3, "centre_eV": -3.16, "lower_mark_eV": -6.9, "upper_mark_eV": -1.3}}, "states_at_the_fermi_level_per_eV_per_atom": 0.37, "mean_states_per_eV_per_atom_in_ranges_from_the_fermi_level": {"−1.5 to 0 eV": 0.25, "−0.3 to 0 eV": 0.31, "0 to 0.3 eV": 0.38, "0 to 1.5 eV": 0.44}, "shares_at_the_fermi_level_percent": {"Sr 4d": 44, "Ga 4p": 26, "Ge 4p": 16, "Ga 4s": 6, "Ge 4s": 4, "the rest": 4}, "states_at_the_fermi_level_per_eV_per_atom_of_its_element": {"Sr 4d": 0.49, "Ga 4s": 0.062, "Ga 4p": 0.28, "Ge 4s": 0.049, "Ge 4p": 0.18}}, "ground_state": {"method": "r²SCAN", "program": "our DFT code", "energy_above_hull_meV_per_atom": 20, "magnetic_order": "none"}, "notes_on_the_results": {"notes": ["Within 1.5 eV of the Fermi level the density of states, per eV and atom and averaged over about 0.1 eV, is highest (0.53) at +0.80 eV. Within 1.5 eV of the Fermi level it is lowest (0.20) at −0.50 eV.", "The remaining notes are on the crystal's structure and ground state.", "The crystal lies 20 meV per atom above another structure of this formula, one from the Materials Project in space group P6_3/mmc."]}, "run_times": {"this_property": ["Our DFT code, r²SCAN single point with density of states, 2 runs (6 atoms, 10×10×10 k-mesh, 18×18×18 k-mesh for the density of states): 33 to 99 s each on 16 vCPUs.", "Of these, the runs added for the analysis of the shells (methods run: r²SCAN) used 8.8 vCPU-minutes.", "Of these, the runs added for the analysis of the Fermi level (methods run: r²SCAN) used 26 vCPU-minutes.", "A calculation may also rest on runs that weren't added for it."]}}